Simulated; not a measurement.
{"fragment": "CH3CH2C", "formula": "C3H5", "face": "δ-Ni₂Si(100)", "about": "Part of a network of reactions for the thermal atomic layer deposition of Ni2Si on itself. The slab was cut from the crystal at rev-vdW-DF2's lattice (a = 5.016, b = 3.715, c = 7.040 Å), and is 6.9 Å thick, with its lowest 44% of atoms held and Ni outermost. In rev-vdW-DF2 it had the lowest surface energy, by only 1 to 3%, of 57 endings of 9 low-index faces that aren't polar, each in its smallest cell, at chemical potentials midway between those of the film's equilibria with its two neighbouring solids. In rev-vdW-DF2's tests of this slab with Cl, CO and an adatom, a finer k-mesh than the energies' moved an energy of adsorption by up to 0.007 eV (0.5%), a wider cell (where the site was the same) by 0.009 eV (0.7%), and more held layers by 0.07 eV (5.0%), where the percentages are of those energies' mean size. The film is taken to be this form of the crystal, though it may grow in another, or be amorphous.", "method": "Plane-wave PAW DFT. rev-vdW-DF2 made the structures and vibrations, from starts that learned potentials proposed, and r²SCAN+rVV10, optB88-vdW and RPBE are single points on those structures. optB88-vdW is close kin to rev-vdW-DF2, so their agreement shows little, and RPBE has no dispersion, so it binds large fragments too weakly. A star marks what is adsorbed. Each fragment is alone in its cell on a clean face, where a film that grows is crowded and rough. Energies are electronic, with no zero-point energy unless they say so. The slab is Ni48Si24, with its lowest 32 atoms held, in a cell of 1.05 nm² by 25 Å, with a dipole correction. Its k-mesh is 2×2 shifted for structures and 3×3 for energies, which are extrapolated from a Gaussian smearing of 0.2 eV. Each energy had a search for lower electronic states. rev-vdW-DF2's also tested for a magnet, and the other methods have spin only where it found one. Free molecules and solids were relaxed in rev-vdW-DF2 too, in cells and meshes of their own, and each method has one cutoff for them and the slab. Atoms count as bonded within 1.22 times the sum of their covalent radii plus 0.1 Å, and hollows of different stacking aren't told apart. Wavenumbers are with the slab held still, so by the reduced mass the stretch of a bond to one of its atoms is too low, by up to about half where that atom is much the lighter.", "search": "The learned potential PET-MAD relaxed 112 starts, which were made by docking it at random sites. It then tried 64 changes to the lowest. Another learned potential relaxed 144 more starts. DFT relaxed 5 of the proposed structures.", "known_errors": ["Against 9 binding energies of H, O and small molecules on Ru, Rh and Ir, derived from measurements, the mean absolute error was 0.33 eV (29% of the mean size) in rev-vdW-DF2, 0.49 (43%) in r²SCAN+rVV10, 0.33 (29%) in optB88-vdW and 0.29 (25%) in RPBE. In rev-vdW-DF2, all of them were too strong. RPBE's error is mostly that of NH₃ and two alkanes, which it binds too weakly or not at all. In rev-vdW-DF2, 7 differences between them of over 0.2 eV (0.61 on average) were 25% off, and 100% had the right sign. So rev-vdW-DF2 missed our pass mark (0.2 eV and 25%, with differences under 50% off and 85% right in sign). Trends between faces are barely tested. No measured case had a halogen, a precursor or a large ligand, or was on Mo or a compound.", "A random 75 early fragments were searched again, about three times as hard and from another seed. In rev-vdW-DF2 that found a state over 0.1 eV lower (3% of a mean formation energy) in 6 of them, by at most 0.8 eV. The larger ones among them had had about 50 to 65 starts on PET-MAD, where later ones have 112."], "first_starts_that_became_something_else_on_PET-MAD": {"CH3CHCH*": 2, "CH3CCH* + H*": 1}, "formation_energy_eV": {"reaction": "3 CH4(g) → CH3CH2C* + 3.5 H2(g)", "rev-vdW-DF2": 2.53, "r²SCAN+rVV10": 2.62, "optB88-vdW": 2.62, "RPBE": 3.61, "range": "1.08 eV, 38% of their mean size (0.09 eV without RPBE)", "signs": "agree"}, "in_rev-vdW-DF2": {"bonded": "C to 3 Ni and 1 Si; C to 1 Ni; H to 1 Ni", "bonds_to_the_slab_Å": {"C1–Ni(s)": [1.89, 1.96, 2.1], "C1–Si(s)": [1.9], "C2–Ni(s)": [2.27], "H3–Ni(s)": [1.81]}, "own_bonds_Å": {"C1–C2": 1.5, "C2–H3": 1.17, "C2–H4": 1.1, "C2–C5": 1.53, "C5–H6": 1.1, "C5–H7": 1.1, "C5–H8": 1.1}, "bader_charge_e": -0.92, "bader_charges_e": {"C1": -1.02, "C2": 0.03, "H3": -0.03, "H4": 0.04, "C5": 0.04, "H6": 0.0, "H7": 0.01, "H8": 0.01}, "work_function_eV": {"clean": 4.95, "with_it": 4.39}, "d_band_centre_of_the_bonded_atoms_when_clean_eV": -1.52, "largest_move_of_a_slab_atom_Å": 0.26, "wavenumbers_cm-1": "81 108 198 241 274 308 468 566 736 915 1030 1035 1068 1199 1263 1358 1427 1435 1451 2282 2942 2943 3013 3020", "poses_and_their_eV_above_it_on_the_structures_mesh": [["C to 3 Ni and 1 Si; C to 1 Ni; H to 1 Ni", 0.0], ["C to 2 Ni and 1 Si", 0.18]], "structure_Å": "C1 0.00 0.00 0.55; C2 -0.60 0.24 1.90; H3 -1.47 1.01 1.84; H4 0.13 0.76 2.55; C5 -1.17 -1.01 2.58; H6 -1.67 -0.74 3.53; H7 -1.90 -1.51 1.93; H8 -0.37 -1.72 2.80; Ni(s) -0.80 -0.81 -1.22; Si(s) 0.89 0.96 -0.83; Ni(s) 1.23 -1.33 0.02; Ni(s) -1.45 1.22 0.05"}, "run_times": ["a search for a fragment's poses with the learned potential PET-MAD (80 atoms): 471 s on 16 vCPUs (AMD EPYC).", "relaxations with a learned potential, and not DFT (80 atoms): 23 s on one shared H100.", "rev-vdW-DF2 relaxation of a slab, 6 runs (72 to 80 atoms): 23 to 188 s each on 16 vCPUs (AMD EPYC).", "rev-vdW-DF2 single point on a slab, with a search for lower electronic states, 3 runs (72 to 80 atoms): 17 to 218 s each on 16 vCPUs (AMD EPYC).", "r²SCAN+rVV10 single point on a slab, with a search for lower electronic states, 2 runs (72 to 80 atoms): 100 to 188 s each on 16 vCPUs (AMD EPYC).", "optB88-vdW single point on a slab, with a search for lower electronic states, 2 runs (72 to 80 atoms): 37 to 43 s each on 16 vCPUs (AMD EPYC).", "RPBE single point on a slab, with a search for lower electronic states, 2 runs (72 to 80 atoms): 30 to 43 s each on 16 vCPUs (AMD EPYC).", "rev-vdW-DF2 force constants of an adsorbate by finite differences in the DFT code, 2 runs (80 atoms): 311 to 334 s each on 16 vCPUs (AMD EPYC)."]}